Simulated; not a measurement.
{"formula": "PbBe2(PO4)2", "space_group": "P2_1/c", "property": "elastic stiffness", "method": {"name": "r²SCAN, from the stresses under strains of about 1% with the atoms relaxed, at 0 K", "program": "dft", "known_error": "In our tests of r²SCAN on semiconductors and insulators without moments, the bulk modulus was typically 6% from the measured one (167 crystals), and the shear modulus 4%, mostly too high (57)."}, "notes": ["The constants are the independent ones, in Voigt's notation, with x along a and y in the plane of a and b.", "The first three moduli are a polycrystal's, as Hill's means of Reuss's and Voigt's bounds, and they give the sound speeds and the Debye temperature. The hydrostatic bulk modulus is a single crystal's, in the limit of zero pressure. The minimum conductivity is Cahill's estimate of what vibrations alone would carry in the same solid fully disordered, at high temperature, and isn't the crystal's.", "An elastically stable crystal can still have unstable vibrations.", "The values leave out spin–orbit coupling.", "The remaining notes are on the crystal's structure and ground state.", "The gap in r²SCAN is typically 20 to 30% too narrow, by our tests.", "With spin–orbit coupling a gap in r²SCAN is usually too narrow, so it needn't be nearer the real one than the gap without."], "caution": "The crystal's structure or ground state is in some doubt; see the notes after the results.", "structure": {"cell": {"a": 8.082, "b": 9.048, "c": 8.42, "beta": 90.11}, "sites": [["Pb", "4e", 0.2437, 0.0924, 0.3941], ["Be", "4e", 0.0717, 0.0825, 0.7736], ["Be", "4e", 0.4241, 0.6932, 0.4349], ["P", "4e", 0.0658, 0.6958, 0.4317], ["P", "4e", 0.4364, 0.0871, 0.7692], ["O", "4e", 0.0181, 0.5871, 0.2977], ["O", "4e", 0.0473, 0.6442, 0.8688], ["O", "4e", 0.0618, 0.1794, 0.9331], ["O", "4e", 0.2389, 0.6669, 0.4934], ["O", "4e", 0.2587, 0.1014, 0.701], ["O", "4e", 0.4443, 0.1842, 0.9177], ["O", "4e", 0.4457, 0.6405, 0.8623], ["O", "4e", 0.4846, 0.5729, 0.3029]], "relaxed_in": "r²SCAN", "starting_structure": "a calculated one from the Materials Project"}, "values": {"bulk_modulus_GPa": 76.1, "shear_modulus_GPa": 43.1, "young_modulus_GPa": 109, "poisson_ratio": 0.26, "elastically_stable": true, "elastic_constants_GPa": {"C11": 166, "C12": 71.0, "C13": 70.0, "C22": 176, "C23": 37.6, "C33": 74.6, "C44": 52.8, "C55": 48.5, "C66": 57.3, "C15": -2.8, "C25": -3.9, "C35": 5.3, "C46": -5.5}, "density_g_per_cm3": 4.48, "hydrostatic_bulk_modulus_GPa": 66.4, "bulk_modulus_bounds_GPa": [66.4, 85.9], "shear_modulus_bounds_GPa": [38.6, 47.5], "universal_anisotropy_index": 1.5, "bulk_over_shear_modulus": 1.77, "young_moduli_along_x_y_z_GPa": [90.9, 143, 43.7], "linear_compressibilities_along_x_y_z_per_TPa": [-0.64, 3.27, 12.4], "longitudinal_sound_speed_km_per_s": 5.46, "transverse_sound_speed_km_per_s": 3.1, "mean_sound_speed_km_per_s": 3.45, "debye_temperature_K": 450, "minimum_lattice_thermal_conductivity_W_per_m_K": 1.2}, "measured": ["Measured: density 4.504 g/cm³ (hurlbutite type, calculated from X-ray cell, X-ray diffraction)."], "ground_state": {"method": "r²SCAN", "program": "dft", "energy_above_hull_meV_per_atom": 0, "magnetic_order": "none"}, "notes_on_the_results": {"notes": ["The remaining notes are on the crystal's structure and ground state.", "The ground state's band edges weren't searched for again with spin–orbit coupling, so its gap with that may be too wide."]}, "run_times": {"this_property": ["r²SCAN relaxation in a fixed cell for the elastic constants, 9 runs (52 atoms, 36 k-points): from 19 s (4 steps) to 84 s (6 steps) on 16 vCPUs, summing to 7.1 min."]}}